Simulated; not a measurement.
{"formula": "K2ZnTe2", "space_group": "Ibam", "property": "band gap", "method": {"name": "HSE06, without phonons or spin–orbit coupling, but for the values that name the coupling", "program": "dft", "known_error": "In our tests on 150 semiconductors to which it gave 1 to 4 eV, HSE06 missed the measured gap by 0.3 eV on average, and was up to about 1 eV too narrow in ionic ones."}, "notes": ["The change that spin–orbit coupling makes to the gap is from HSE06 made self-consistent with it.", "In our tests on 16 gaps under 4 eV, HSE06 with the coupling was 0.2 eV narrower than measured on average, and it can be 1 eV narrower in an ionic crystal.", "Coordinates of k are in the reciprocal axes of the conventional cell."], "structure": {"cell": {"a": 7.217, "b": 13.979, "c": 6.883}, "sites": [["K", "8j", 0.1841, 0.359, 0], ["Zn", "4a", 0, 0, 0.25], ["Te", "8j", 0.1959, 0.1076, 0]], "relaxed_in": "r²SCAN+rVV10", "starting_structure": "a calculated one from the Materials Project"}, "values": {"band_gap_eV": 2.89, "gap_type": "indirect", "valence_top_at": "Γ", "conduction_bottom_at": "zone-boundary point k = (0, 1, 0)", "least_direct_gap_eV": 3.09, "least_direct_gap_at": "zone-boundary point k = (0, 1, 0)", "band_gap_with_spin_orbit_eV": 2.64, "least_direct_gap_with_spin_orbit_eV": 2.84}, "measured": ["Measured: band gap 3.0 eV (powder, optical)."], "ground_state": {"method": "r²SCAN+rVV10", "program": "dft", "energy_above_hull_meV_per_atom": 0, "band_gap_eV": 2.33, "band_gap_with_spin_orbit_eV": 2.1, "magnetic_order": "none"}, "run_times": {"this_property": ["HSE06 single point with band energies (10 atoms, 32 k-points, bands at 3 k-points): 30 s on 16 vCPUs (Intel Xeon Platinum 8488C).", "HSE06 single point (10 atoms, 16 k-points): 6 s on 16 vCPUs (AMD EPYC).", "HSE06+SOC single point (10 atoms, 16 k-points): 42 s on 16 vCPUs (AMD EPYC).", "Together these used 21 vCPU-minutes."]}}